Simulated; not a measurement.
{"series": "Capture at the levels of La_Hf–La_Hf in monoclinic HfO₂", "what_changes": "the charge", "about": "These values are gathered from the members' own records, and the series may have further members that aren't given here. A pair of members is compared in the methods that have both. The methods disagree on it if two put it in opposite orders, each by more than any stated margin, and it's otherwise too close to tell if one is within that margin. Signs are counted likewise. A percentage is null where the mean size is within the margin. Agreement between methods doesn't show that they're right.", "quantities": [{"quantity": "the level above the valence band, in eV", "methods_and_checks": ["DFT, in supercells of 120 to 224 sites, with the screened hybrid HSE06, r²SCAN with 1/ε∞ of exact exchange (DD-r²SCAN), the middle-range hybrid HISS and plain r²SCAN. Each has its own band edges and its own curves, along the line between the two charges' minima. A small v is a vacancy. HSE06's levels passed their lab check, missing 55 measured ones, mostly in Si, Ge and GaN, by 0.13 eV on average (10% of the gap), while HISS's and r²SCAN's failed it. HSE06's differences within a host missed by 0.14 eV, nearly their own mean size, its only three in oxides were about 0.4 eV too shallow, and no gate oxide or silicon nitride was checked."], "members": [{"member": "(+1/0)", "note": "Its own record has further notes.", "HSE06": 0.42, "DD-r²SCAN": 0.85, "HISS": 0.85}, {"member": "(-1/-2)", "note": "-1 is never the stable charge. Its own record has further notes.", "HSE06": 0.98, "DD-r²SCAN": 1.49, "HISS": 1.53, "r²SCAN": 0.35}], "agreement": {"margin": 0.03, "all methods": {"on_each_member's_sign": {"disagree": 0}, "on_each_pair's_order": {"disagree": 0}}, "DD-r²SCAN against HSE06": {"on_each_member's_sign": {"disagree": 0}, "on_each_pair's_order": {"disagree": 0}, "mean_difference": 0.47, "mean_absolute_difference_as_percent_of_the_mean_size": 67.1, "mean_absolute_difference_in_changes_between_members_as_percent_of_their_mean_size": 14.3}, "HISS against HSE06": {"on_each_member's_sign": {"disagree": 0}, "on_each_pair's_order": {"disagree": 0}, "mean_difference": 0.49, "mean_absolute_difference_as_percent_of_the_mean_size": 70.0, "mean_absolute_difference_in_changes_between_members_as_percent_of_their_mean_size": 21.4}}}, {"quantity": "the mean of the two charges' relaxation energies, in eV", "methods_and_checks": ["DFT, in supercells of 120 to 224 sites, with the screened hybrid HSE06, r²SCAN with 1/ε∞ of exact exchange (DD-r²SCAN), the middle-range hybrid HISS and plain r²SCAN. Each has its own band edges and its own curves, along the line between the two charges' minima. A small v is a vacancy. These missed their lab check: 20 in HSE06, mostly in GaN, were too large by 0.17 eV on average (53% of their mean), as an offset and not a factor, though changes within a host were good to 28%."], "members": [{"member": "(+1/0)", "note": "Its own record has further notes. HSE06's, DD-r²SCAN's and HISS's rest on an extended curve.", "HSE06": 1.18, "DD-r²SCAN": 1.28, "HISS": 1.38}, {"member": "(-1/-2)", "note": "-1 is never the stable charge. Its own record has further notes. HSE06's, DD-r²SCAN's and r²SCAN's rest on an extended curve.", "HSE06": 1.18, "DD-r²SCAN": 1.33, "HISS": 1.42}]}, {"quantity": "the classical barrier to capturing an electron, in eV, where the level is in the gap and the curves give one under 2.5", "methods_and_checks": ["DFT, in supercells of 120 to 224 sites, with the screened hybrid HSE06, r²SCAN with 1/ε∞ of exact exchange (DD-r²SCAN), the middle-range hybrid HISS and plain r²SCAN. Each has its own band edges and its own curves, along the line between the two charges' minima. A small v is a vacancy. These missed their lab check: half of 16 in HSE06 were 0.12 to 2.3 eV where the measured activation energy is under 0.09, so a high one doesn't show that the real capture is slow."], "members": [{"member": "(+1/0)", "note": "Its own record has further notes. HSE06's rests on an extended curve."}, {"member": "(-1/-2)", "note": "-1 is never the stable charge. Its own record has further notes."}]}, {"quantity": "the classical barrier to capturing a hole, in eV, where the level is in the gap and the curves give one under 2.5", "methods_and_checks": ["DFT, in supercells of 120 to 224 sites, with the screened hybrid HSE06, r²SCAN with 1/ε∞ of exact exchange (DD-r²SCAN), the middle-range hybrid HISS and plain r²SCAN. Each has its own band edges and its own curves, along the line between the two charges' minima. A small v is a vacancy. These missed their lab check: half of 16 in HSE06 were 0.12 to 2.3 eV where the measured activation energy is under 0.09, so a high one doesn't show that the real capture is slow."], "members": [{"member": "(+1/0)", "note": "Its own record has further notes. HSE06's, DD-r²SCAN's and HISS's rest on an extended curve.", "DD-r²SCAN": 0.02, "HISS": 0.04}, {"member": "(-1/-2)", "note": "-1 is never the stable charge. Its own record has further notes. HSE06's, DD-r²SCAN's, HISS's and r²SCAN's rest on an extended curve.", "HSE06": 0.0, "DD-r²SCAN": 0.02, "HISS": 0.01, "r²SCAN": 0.03}]}]}